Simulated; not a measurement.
{"formula": "MnV2O6", "space_group": "C2/m", "property": "orbital make-up of the electronic states", "method": {"name": "r²SCAN+U (U = 1.7 eV on Mn and 1 eV on V), with Löwdin's projections of the states", "program": "our DFT code", "known_error": "In our tests on eleven compounds of Cr to Ni, VASP's U, which acts on other orbitals than our DFT code's, gave the d states 1 to 9 points more of the valence edge, in one made the lowest empty state another band's, and moved the d states' centre up by up to 0.4 eV and the anion's p down by up to 0.6 in the five where those were compared, while another choice of orbitals often changes a share by 10 to 60% of itself."}, "notes": ["Our DFT code projects the states on free atoms' orbitals, made orthogonal by Löwdin's method, and our own script averages over energy, so counts and shares are approximate.", "A shell's centre is the mean energy of the middle 80% of its filled states, over all its element's atoms, and its marks are the means around their 10% and 90% points. Its count includes its share of the bonds, so a formally empty shell has one too.", "What a shell has below the lowest energy that is counted, as in the 2s bands of N, O and F, is left out, so its count can be short.", "Energies are from the valence-band top, and states are counted down to −12 eV. A shell may have gaps between its marks, so its centre is a mean and needn't be a level. Weight in a distant band can pull a mark far out, and the centre too.", "The U lowers the filled states of the shell that it acts on and raises the empty ones, so these figures depend on its size.", "The shares of the highest filled and the lowest empty state are means over any states that are degenerate with them. Those within 0.3 eV can differ, since a flatter band nearby can outweigh that state.", "The rest of the states lies in shells that aren't named, such as most elements' outer s, or in no orbital, as between the atoms. Most metals' empty p shells aren't projected on, so their neighbours' counts and shares take in part of that weight.", "The remaining notes are on the crystal's structure and ground state.", "In our tests on oxides of divalent Mn or Ni, the gap in r²SCAN with a U was mostly too narrow, by up to 1.8 eV.", "r²SCAN+U can choose the wrong magnetic order, or give one to a crystal that really has none."], "caution": "The crystal's structure or ground state is in some doubt; see the notes after the results.", "structure": {"cell": {"a": 9.324, "b": 3.505, "c": 6.741, "beta": 112.88}, "sites": [["Mn", "2a", 0, 0, 0], ["V", "4i", 0.1891, 0, 0.6483], ["O", "4i", 0.0328, 0, 0.7125], ["O", "4i", 0.3062, 0, 0.435], ["O", "4i", 0.3439, 0, 0.8837]], "relaxed_in": "r²SCAN+U (U = 1.7 eV on Mn and 1 eV on V)", "starting_structure": "a measured one from the Crystallography Open Database"}, "values": {"filled_shells": {"Mn 3d": {"electrons_per_atom": 5.1, "centre_eV": -2.89, "lower_mark_eV": -5.4, "upper_mark_eV": -0.8}, "V 3d": {"electrons_per_atom": 2.9, "centre_eV": -4.76, "lower_mark_eV": -6.3, "upper_mark_eV": -2.4}, "O 2p": {"electrons_per_atom": 4.8, "centre_eV": -3.93, "lower_mark_eV": -6.0, "upper_mark_eV": -2.0}}, "shares_within_0.3_eV_of_the_valence_band_top_percent": {"Mn 3d": 43, "O 2p": 42, "V 3d": 11, "the rest": 4}, "shares_within_0.3_eV_of_the_conduction_band_bottom_percent": {"V 3d": 75, "O 2p": 18, "Mn 3d": 1, "the rest": 5}, "shares_of_the_highest_filled_state_percent": {"O 2p": 45, "Mn 3d": 45, "V 3d": 6, "the rest": 4}, "shares_of_the_lowest_empty_state_percent": {"V 3d": 78, "O 2p": 20, "the rest": 2}, "other_spins_edge_below_the_valence_band_top_eV": 1.71, "other_spins_edge_above_the_conduction_band_bottom_eV": 0.19, "top_and_bottom_have_opposite_spins": false}, "ground_state": {"method": "r²SCAN+U", "program": "our DFT code", "energy_above_hull_meV_per_atom": 0, "magnetic_order": "ferromagnetic", "kind_of_order_is_decided_in_this_method": false}, "notes_on_the_results": {"notes": ["The remaining notes are on the crystal's structure and ground state.", "The magnetic order is undecided, since the lowest states are too close to rank with confidence.", "The gap depends on the order: in r²SCAN+U and on the same k-points, another state, with opposed spins and no net moment, has a gap that is 0.29 eV wider."]}, "run_times": {"this_property": ["Our DFT code, r²SCAN+U single point with density of states (9 atoms, 256 k-points, 2,601-point k-mesh for the density of states, spin-polarised): 36 s on 16 vCPUs (AMD EPYC)."]}}